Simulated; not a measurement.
{"formula": "Ti2Mo2C3", "space_group": "C2/m", "property": "surface energy and work function", "of": {"face": "(1 0 0)", "terminations": ["TiMo, with 2 C at 1.19 Å beneath it as cut", "C, with TiMo at 1.27 Å beneath it as cut"]}, "method": {"name": "r²SCAN on a slab", "program": "dft", "known_error": "In our r²SCAN tests, work functions were 0.2 eV too low on average and up to 0.7 (37 faces of 16 crystals), and five elements' mean surface energies within 21% of measurement; compounds' are untested."}, "notes": ["The surface stress is rough: in our test on one face of a metal, it went from 0.8 to 1.9 N/m with the mesh and the thickness.", "The slab's two sides differ, so its energy and stress are their means, and any pair of numbers is in the order of the terminations.", "The slab is bare and stoichiometric. A learned potential (PET-OMat) chose its cut and starting positions, from which r²SCAN relaxed it, with its middle held. A reconstruction may have been missed, and no other thickness was tried."], "values": {"mean_surface_energy_J_per_m2": 3.39, "work_function_eV": [4.67, 5.83], "mean_tensile_surface_stress_averaged_over_directions_N_per_m": -0.5, "outer_atoms_move_out_from_slab_middle_A": [{"Ti": -0.06, "Mo": -0.11}, {"C": -0.13}]}, "structure": {"cell": {"a": 10.071, "b": 3.045, "c": 5.271, "beta": 101.48}, "sites": [["Ti", "4i", 0.3749, 0, 0.1232], ["Mo", "4i", 0.1329, 0, 0.363], ["C", "2a", 0, 0, 0], ["C", "4i", 0.2501, 0, 0.7542]], "relaxed_in": "r²SCAN", "starting_structure": "a calculated one, made by putting other elements into a structure from the Materials Project or the Crystallography Open Database and relaxing it with the learned potential PET-OMat", "slab": {"atoms": 21, "thickness_A": 14.8, "surface_cell": {"a": 3.05, "b": 5.27, "gamma": 90.0}}}, "ground_state": {"method": "r²SCAN", "program": "dft", "energy_above_hull_meV_per_atom": 35, "magnetic_order": "none"}, "notes_on_the_results": {"notes": ["The cut breaks 24.9 Ti–Mo (3.06 Å), 12.5 Ti–C (2.16 Å), 6.2 Mo–C (2.11 Å), 6.2 Mo–Mo (3.29 Å) and 6.2 Ti–Ti (3.06 Å) bonds per nm², for the two new faces together.", "Another cut of this face gives 3.12 J/m²."]}, "run_times": {"this_property": ["The learned potential PET-OMat, first guess at the structure, which DFT may not use (7 atoms): 10 s on 4 vCPUs (AMD EPYC).", "The learned potential PET-OMat, screening and relaxations of candidate slabs, 3 runs (at most 112 atoms): from 29 s (1 face) to 2.9 min (15 faces) on 16 vCPUs (AMD EPYC), summing to 4.4 min.", "r²SCAN relaxation in a fixed cell (35 atoms, 36 k-points, cell with vacuum, 6 steps): 4 s on one H100 GPU.", "r²SCAN relaxation in a fixed cell (21 atoms, 84 k-points, cell with vacuum, 5 steps): 25 s on 16 vCPUs (AMD EPYC).", "r²SCAN single point (35 atoms, 81 k-points, cell with vacuum): 4 s on one H100 GPU.", "r²SCAN single point (7 atoms, 2,430 k-points): 19 s on 16 vCPUs (AMD EPYC).", "r²SCAN single point, 2 runs: 68 s (7 atoms, 2,574 k-points) and 78 s (21 atoms, 198 k-points, cell with vacuum) on 4 vCPUs (Intel Xeon).", "r²SCAN relaxation in a fixed cell, 2 runs (cell with vacuum): 32 s (21 atoms, 84 k-points, 6 steps) and 50 s (42 atoms, 42 k-points, 5 steps) on 16 vCPUs (AMD EPYC).", "r²SCAN single point, 4 runs: from 28 s (14 atoms, 1,386 k-points) to 58 s (42 atoms, 99 k-points, cell with vacuum) on 16 vCPUs (AMD EPYC), summing to 2.8 min.", "Together these used 2.6 vCPU-hours and 8 s of an H100.", "These runs were for 4 cuts of its faces together."]}}